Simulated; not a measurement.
{"formula": "AlTi7N8", "space_group": "Fm-3m", "property": "barrier to an atom's migration", "of": {"atom": "N", "mechanism": "vacancy", "path": "the easiest"}, "method": {"name": "r²SCAN in a supercell, on paths from nudged elastic bands in the learned potential PET-MAD", "program": "The DFT code, with UPET 0.3.1 and ASE 3.30 for the paths"}, "notes": ["The barrier is the least energy, above the lowest form of one isolated vacancy, at which the hops that were found join into an endless path. The energy to make the vacancy, its binding to other defects, and zero-point motion are left out.", "The supercell has 64 atoms and repeats every 8.4 Å, with the crystal's lattice held. The vacancy is neutral, since the crystal is a metal.", "The potential's own values come from structures that the learned potential PET-MAD relaxed and DFT didn't. The potential was trained on r²SCAN.", "The limiting hop is that of DFT's path, and needn't be the one that sets the potential's own barrier.", "An element's sites are numbered in the order in which the structure lists them.", "Fixed settings of the search for hops, unless a run says otherwise: BFGS relaxes the defect's forms to 0.015 eV/Å or for 150 steps, whichever comes first. A band starts with 5 to 9 images between its ends, and has springs of 1 eV/Å² and the improved tangent. FIRE moves it to 0.3 eV/Å or for 25 steps, and then, with its top image climbing and looser limits for the others, to 0.04 eV/Å or for 80 steps. A band that passes a resting place is split there. A top image that hasn't settled is then moved on its own, by BFGS. A hop is given up if its ends relax to other places, if over 0.12 eV/Å is left on its top image, or if an atom jumps over 2.2 Å between images. In a larger cell BFGS relaxes each form and saddle to 0.01 eV/Å or for 110 steps, with a saddle kept from moving along its band. Any band still running 120 minutes into the search is stopped, and so is any relaxation at 180 minutes.", "Fixed settings of DFT's correction of a hop: it takes up to 10 quasi-Newton steps, which start from the potential's force constants and move no atom over 0.2 Å. They end once the next is predicted to change the energy by under 0.02 eV, or 0.06 after the last that is allowed, and that change is added. A saddle whose first forces reach 0.15 eV/Å (rms) is also tested by a step off it, if any step is left."], "caution": "Some of these results are doubtful; see the notes after them.", "structure": {"cell": {"a": 8.427}, "sites": [["Al", "4a", 0, 0, 0], ["Ti", "4b", 0.5, 0.5, 0.5], ["Ti", "24d", 0, 0.25, 0.25], ["N", "8c", 0.25, 0.25, 0.25], ["N", "24e", 0.2422, 0, 0]], "relaxed_in": "r²SCAN", "starting_structure": "an ordered model of a disordered alloy, made by putting other elements into a structure from the Materials Project or the Crystallography Open Database and relaxing it with the learned potential PET-OMat"}, "values": {"barrier_eV": 4.04, "path_crosses_the_crystal": "in all three directions", "hops_calculated_in_DFT": [{"between": "N2 and N2", "length_Å": 2.89, "direction": "along ⟨110⟩", "saddle_above_the_lowest_form_eV": 3.83}, {"between": "N1 and N2", "length_Å": 2.98, "direction": "along ⟨110⟩", "saddle_above_the_lowest_form_eV": 4.04}, {"between": "N2 and N2", "length_Å": 3.07, "direction": "along ⟨110⟩", "saddle_above_the_lowest_form_eV": 4.16}], "energy_above_the_lowest_form_eV": {"N1": 0.0, "N2": 0.39}, "neighbours_of_the_moving_atom": {"at_the_limiting_saddle": "4 Ti at 1.82 to 2.09 Å and 2 N at 2.38 Å", "nearest_other_atom_there": "N at 2.97 Å", "nearest_Ti_there_had_they_not_moved": "1.58 to 2.29 Å", "nearest_Ti_when_it_is_on_its_lattice_site": "5 at 2.11 to 2.17 Å"}, "by_the_learned_potential_alone": {"barrier_without_size_correction_eV": 4.0, "energies_along_the_limiting_hop_without_size_correction_eV": [0.0, 1.32, 3.4, 4.16, 3.5, 1.44, 0.05], "limiting_hop_bows_by_Å": 0.3}}, "ground_state": {"method": "r²SCAN", "program": "dft", "energy_above_hull_meV_per_atom": 72, "magnetic_order": "none"}, "notes_on_the_results": {"notes": ["As the potential relaxes it in this supercell, without DFT, the vacancy is lowest at N1. It is 0.05 eV higher at N2.", "The barrier isn't corrected for the strain between the defect and its periodic copies, which is often worth 0.1 eV. The potential's correction, from a cell of 256 atoms (14.6 Å), wasn't applied, since the potential is too far from r²SCAN here.", "On the potential's vacancy and saddle, r²SCAN found forces of 0.20 eV/Å (rms). Relaxing them in r²SCAN moved atoms by up to 0.19 Å. That took 1 step for the vacancy and 2 steps for the saddle.", "The saddle that limits the potential's easiest path in the larger cell lies there at 3.84 eV, against 4.00 eV in the supercell, so the cell's size may matter more than usual. The potential's own barrier is rough, as any over 3 eV is, since a potential learns few cells that are so squeezed.", "In the supercell the potential has 4.00 eV for the saddle that limits its own easiest path, and on the same structures, with no atom moved, a second potential, PET-OMat, has 3.86 eV.", "The search follows a limited number of forms and hops, and can miss a lower path. Of 6 candidate hops, 3 were followed to a saddle."]}, "run_times": {"this_property": ["The learned potential PET-MAD, relaxations and nudged elastic bands for a vacancy's hops (63 atoms, at least 3 paths, minima and saddles relaxed again with 255 atoms): 1.9 min on 16 vCPUs (Intel Xeon).", "The learned potential PET-MAD, finite-difference Hessian to precondition DFT's steps, 5 runs (63 atoms): 44 to 79 s each on 4 vCPUs (AMD EPYC), summing to 4.6 min.", "r²SCAN single point, 19 runs (63 atoms, 5×5×5 k-mesh): 32 s to 2.5 min each on 16 vCPUs, summing to 30 min.", "Together these used 8.9 vCPU-hours."]}}